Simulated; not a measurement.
{"formula": "RbAg2PSe4", "space_group": "I222", "property": "band gap", "method": {"name": "HSE06, without phonons or spin–orbit coupling, but for the values that name the coupling", "program": "dft", "known_error": "In our tests on 80 compounds of Cu or Ag, HSE06 missed the measured gap by 0.35 eV on average, and was usually too narrow."}, "notes": ["Coordinates of k are in the reciprocal axes of the conventional cell."], "values": {"band_gap_eV": 1.3, "gap_type": "direct", "valence_top_at": "zone-boundary point k = (0, 0, 1)", "conduction_bottom_at": "zone-boundary point k = (0, 0, 1)", "least_direct_gap_eV": 1.3, "band_gap_with_spin_orbit_eV": 1.31}, "structure": {"cell": {"a": 6.875, "b": 7.267, "c": 8.43}, "sites": [["Rb", "2a", 0, 0, 0], ["Ag", "4j", 0, 0.5, 0.187], ["P", "2c", 0, 0, 0.5], ["Se", "8k", 0.1837, 0.1841, 0.3524]], "relaxed_in": "r²SCAN+rVV10", "starting_structure": "a calculated one from the Alexandria database"}, "ground_state": {"method": "r²SCAN+rVV10", "program": "dft", "energy_above_hull_meV_per_atom": 13, "band_gap_eV": 0.7, "magnetic_order": "none"}, "notes_on_the_results": {"notes": ["The conduction bands are as low at Γ, to within 0.01 eV.", "The gap with spin–orbit coupling is HSE06's, plus the 0.01 eV that the coupling adds to the gap in r²SCAN on this structure."]}, "run_times": {"this_property": ["HSE06 single point with band energies (8 atoms, 4×4×4 k-mesh, bands at 1 k-point): 20 s on 16 vCPUs (Intel Xeon).", "r²SCAN single point, 2 runs (8 atoms): 11 s (48 k-points) and 25 s (192 k-points) on 4 vCPUs (Intel Xeon).", "r²SCAN single point with band energies, 2 runs (8 atoms, 108 k-points): 15 s (bands at 4 k-points) and 42 s (bands at 95 k-points) on 4 vCPUs (Intel Xeon).", "r²SCAN+SOC single point with band energies (8 atoms, 4×4×4 k-mesh, with a search for the band edges over many further k-points): 37 s on 16 vCPUs (Intel Xeon).", "Together these used 21 vCPU-minutes.", "Of these, the runs added for a study of the band edges with spin–orbit coupling (methods run: r²SCAN, r²SCAN+SOC) used 16 vCPU-minutes.", "A calculation may also rest on runs that weren't added for it."]}}